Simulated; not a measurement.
{"material": "amorphous SiO₂/largely crystalline HfO₂ with an oxide layer of Ta, at 3.6×10¹⁴ cations/cm²", "family": "thinner and thicker dipole layers between amorphous silica and largely crystalline hafnia", "design": {"dopant": "Ta", "codopant": null, "share": 50, "cations": 4}, "added_cations_1e14_per_cm2": {"Ta": 3.63}, "method": "Learned potentials made this structure. NEP89 quenched the two films, and PET-MAD relaxed them, and then, with every mass set to 25 u, melted the middle of the stack at 5000 K, held it at 3200 K for 4.5 ps, cooled it to 1400 K in 9 ps and then to 100 K, and relaxed it. r²SCAN at 500 eV (PAW, Γ point, dipole correction) then relaxed it for up to 12 steps, towards 0.12 eV/Å. Atoms tagged 0 stayed where the potentials put them, and those tagged 2 moved as one body. The undoped stacks' and crystalline oxides' values were calculated beforehand in the DFT code, with the same PAW files. A threshold shift is the vacuum step of a blank, which is the same stack with a layer of HfO₂, less this stack's. The blank's layer has as many cations as this one. What HSE06 adds to the blank is taken from a blank with eight. No cell was tested for whether bonds still join the silica to the hafnia.", "check_against_measurements": "At this dose the method failed its check. With La, Al and Y, mean shifts from the blank were 0.165 V off, where predicting no shift gives 0.166, though the three came out in the measured order. From the stack with no layer, which wasn't the check's zero, they were 0.05 V off. The measured values were interpolated or scaled from other doses, and the other elements and quantities are unchecked at this one. Measured with Ta alone, in other stacks: about +0.1 V from a cap of unknown dose (Sato et al., VLSI Symposium 2008).", "limits": "There is no silicon channel, gate metal or fixed charge, and the layer was put at the interface by hand. The potentials have no explicit long-range electrostatics. PET-MAD's energies favour large dipoles more than r²SCAN's do, so it probably exaggerates differences between layers. The slab's free faces can set its gap. The melt's height is fixed by an assumed volume for each oxide, which the added thickness mostly repeats.", "note": "This is one small glass. Its step scatters from glass to glass by 0.6 to 1.2 V, depending on the layer, so only the mean of many is a prediction. A state's shares are as the DFT code divides it among the atoms, and another division would give other shares.", "zero_of_the_shifts": "The blank only adds HfO₂ to HfO₂, which should shift nothing, yet its vacuum step lies 0.21 ± 0.05 V from that of the stack with no layer, for an unknown cause. So the zero of these shifts is unsure by about that much, and those from the blank were mostly more negative than the measured ones.", "threshold_shift_of_all_cells_V": {"mean": -0.264, "standard_error": 0.068, "cells": 128, "mean_from_the_stack_with_no_layer": -0.051}, "r2SCAN": {"vacuum_step_hafnia_less_silica_eV": -2.293, "slab_gap_eV": 4.325, "highest_filled_state_shares": {"O": 0.95, "Si": 0.01, "Hf": 0.02, "Ta": 0.01}, "lowest_empty_state_shares": {"O": 0.4, "Si": 0.0, "Hf": 0.57, "Ta": 0.03}, "threshold_shift_V": 1.376, "largest_force_left_eV_per_angstrom": 0.071, "dopants": {"Ta": {"effective_coordination_number": 4.47, "oxygen_bond_angstrom": 1.901, "share_of_its_oxygens_on_Si": 0.32, "share_of_its_oxygens_on_Hf": 0.68}}, "Si_O_Si_bridges": 44, "oxygens_on_one_Si": 8, "O_O_bonds": 0}, "structure_from_the_learned_potentials": {"cell_angstrom": [10.5, 10.5, 28.0], "elements": "O Si O O O O O O Si Si O O O Si O O O Si O O Si O O O Si Si O Si Si Si Si O O O O O O Si Si O Si O Si O O O O O Si Si O O O Si O O O Si O O Si O Si O O Si Si O O O O O Hf O O O Hf O O O O O O O O O Hf O Hf O O O O O O O Hf O O O O O Hf O Hf O O O Hf O Hf Hf Hf O O O Hf O Hf Hf O O O Hf Hf O Hf O Hf O O Hf O O O Hf O Hf Hf Hf O Hf O O O Ta O O Ta O O O O Ta O O Ta O", "tags": "11000011000111110101000110110001100010001001010111000100100101010110100021211122221122221212212211122111121222221212111121122122212211111212211111111111111111", "positions_angstrom": [[0.669, 3.688, 12.78], [0.749, 1.153, 9.369], [7.84, 9.416, 5.777], [8.157, 5.403, 7.566], [1.144, 0.239, 6.024], [3.814, 4.537, 5.764], [6.582, 8.495, 10.32], [6.834, 0.864, 9.786], [5.002, 1.686, 6.299], [2.759, 5.348, 6.727], [5.724, 2.92, 5.553], [5.564, 9.949, 13.169], [4.761, 10.168, 10.423], [1.654, 10.27, 11.853], [7.896, 6.378, 10.735], [6.238, 6.938, 12.6], [7.448, 3.324, 9.075], [9.128, 5.49, 11.292], [1.737, 1.59, 8.146], [7.9, 9.249, 15.417], [8.158, 5.497, 5.938], [0.932, 2.723, 5.826], [3.029, 6.828, 6.145], [9.493, 4.713, 9.929], [10.122, 8.082, 11.751], [9.995, 9.21, 8.829], [9.687, 8.674, 10.31], [1.159, 2.558, 11.781], [6.322, 9.556, 6.343], [4.019, 7.942, 6.761], [8.679, 4.283, 8.616], [5.378, 6.019, 10.124], [10.38, 6.499, 11.597], [1.177, 5.092, 6.626], [6.14, 9.698, 7.961], [0.122, 8.522, 5.781], [1.108, 1.114, 12.58], [4.744, 5.787, 8.623], [5.435, 4.437, 6.008], [9.903, 0.354, 8.879], [6.452, 6.987, 10.958], [5.652, 0.36, 5.682], [0.051, 3.935, 6.403], [4.424, 4.685, 16.748], [9.838, 3.474, 7.798], [5.149, 3.057, 10.24], [8.956, 8.503, 7.817], [1.593, 0.067, 10.263], [4.205, 2.962, 11.58], [6.212, 2.291, 9.23], [4.578, 7.365, 8.197], [5.369, 8.294, 5.929], [9.338, 4.465, 5.45], [6.388, 6.564, 14.193], [8.583, 6.984, 5.538], [2.973, 9.179, 6.67], [0.316, 2.333, 10.391], [1.333, 9.26, 6.627], [5.412, 1.902, 7.844], [4.757, 1.625, 12.302], [9.041, 8.372, 6.195], [3.149, 10.002, 12.327], [1.845, 1.586, 6.526], [1.22, 7.255, 16.812], [5.596, 4.886, 7.57], [4.594, 0.06, 11.986], [6.127, 9.883, 9.577], [3.397, 1.702, 6.116], [0.312, 9.036, 15.252], [3.217, 5.222, 8.309], [0.969, 8.95, 8.184], [6.674, 5.241, 5.309], [6.541, 7.755, 22.265], [1.324, 9.287, 18.398], [10.497, 6.016, 22.638], [1.405, 2.371, 18.431], [8.19, 9.778, 17.314], [9.619, 4.408, 17.017], [2.439, 9.512, 22.685], [5.244, 9.504, 22.634], [2.758, 4.257, 20.861], [0.038, 4.268, 20.675], [1.807, 4.251, 17.08], [7.19, 1.132, 17.692], [2.44, 6.007, 22.679], [8.013, 0.758, 20.874], [6.539, 0.755, 22.261], [7.685, 9.509, 22.691], [0.35, 4.195, 18.62], [0.044, 0.759, 20.678], [7.724, 6.55, 15.147], [10.489, 2.52, 22.629], [2.763, 0.757, 20.87], [10.128, 6.185, 14.723], [5.294, 7.749, 20.676], [8.016, 7.762, 20.88], [2.766, 6.011, 17.237], [3.728, 7.876, 17.091], [6.547, 9.219, 18.316], [5.287, 4.254, 20.668], [2.433, 2.511, 22.68], [1.909, 0.578, 16.792], [5.361, 0.611, 18.411], [9.374, 9.507, 19.035], [2.011, 9.068, 16.377], [0.046, 7.773, 20.685], [2.895, 5.739, 15.006], [8.01, 4.263, 20.868], [3.878, 6.006, 21.151], [7.68, 2.509, 22.68], [9.128, 6.012, 21.164], [1.29, 4.261, 22.258], [9.838, 4.224, 14.202], [5.293, 0.751, 20.673], [4.131, 9.613, 19.082], [5.242, 6.0, 22.63], [5.108, 7.844, 18.57], [9.424, 2.587, 19.002], [0.137, 7.602, 18.555], [8.147, 5.847, 17.217], [5.238, 2.507, 22.627], [9.061, 8.261, 12.989], [5.839, 5.089, 14.499], [1.296, 7.762, 22.268], [1.29, 0.761, 22.263], [4.059, 5.978, 18.999], [3.879, 9.508, 21.157], [7.685, 6.005, 22.689], [9.123, 2.512, 21.155], [6.468, 6.344, 18.167], [10.495, 9.52, 22.649], [3.874, 2.508, 21.15], [3.453, 2.699, 15.247], [5.485, 7.671, 14.987], [1.383, 5.975, 18.897], [8.523, 2.566, 16.987], [3.264, 9.383, 14.825], [6.536, 4.256, 22.256], [0.41, 0.6, 18.577], [9.132, 9.512, 21.169], [2.764, 7.76, 20.873], [5.379, 4.368, 18.445], [4.597, 2.479, 18.789], [9.257, 5.98, 19.011], [0.545, 2.715, 15.309], [9.358, 7.945, 14.848], [2.66, 2.801, 11.167], [7.134, 3.968, 17.606], [1.948, 2.442, 16.371], [8.433, 3.101, 15.103], [8.702, 4.688, 12.611], [4.177, 4.09, 12.755], [5.102, 0.098, 16.426], [4.084, 4.431, 14.656], [9.639, 0.755, 17.037], [9.099, 7.726, 17.092], [5.06, 9.479, 14.927], [0.914, 8.899, 12.235]]}, "structure_after_r2SCAN": {"cell_angstrom": [10.5, 10.5, 28.0], "elements": "O Si O O O O O O Si Si O O O Si O O O Si O O Si O O O Si Si O Si Si Si Si O O O O O O Si Si O Si O Si O O O O O Si Si O O O Si O O O Si O O Si O Si O O Si Si O O O O O Hf O O O Hf O O O O O O O O O Hf O Hf O O O O O O O Hf O O O O O Hf O Hf O O O Hf O Hf Hf Hf O O O Hf O Hf Hf O O O Hf Hf O Hf O Hf O O Hf O O O Hf O Hf Hf Hf O Hf O O O Ta O O Ta O O O O Ta O O Ta O", "tags": "11000011000111110101000110110001100010001001010111000100100101010110100021211122221122221212212211122111121222221212111121122122212211111212211111111111111111", "positions_angstrom": [[0.645, 3.712, 12.706], [0.738, 1.157, 9.351], [7.84, 9.416, 5.777], [8.157, 5.403, 7.566], [1.144, 0.239, 6.024], [3.814, 4.537, 5.764], [6.549, 8.525, 10.313], [6.842, 0.868, 9.786], [5.002, 1.686, 6.299], [2.759, 5.348, 6.727], [5.724, 2.92, 5.553], [5.639, 9.902, 12.974], [4.715, 10.214, 10.338], [1.651, 10.291, 11.828], [7.943, 6.443, 10.617], [6.274, 6.889, 12.504], [7.448, 3.324, 9.075], [9.143, 5.544, 11.222], [1.737, 1.59, 8.146], [7.708, 9.178, 15.228], [8.158, 5.497, 5.938], [0.932, 2.723, 5.826], [3.029, 6.828, 6.145], [9.512, 4.701, 9.915], [10.146, 8.094, 11.698], [9.995, 9.21, 8.829], [9.671, 8.696, 10.296], [1.132, 2.551, 11.733], [6.322, 9.556, 6.343], [4.019, 7.942, 6.761], [8.679, 4.283, 8.616], [5.407, 6.005, 10.1], [10.416, 6.52, 11.526], [1.177, 5.092, 6.626], [6.14, 9.698, 7.961], [0.122, 8.522, 5.781], [1.075, 1.123, 12.559], [4.744, 5.787, 8.623], [5.435, 4.437, 6.008], [9.903, 0.354, 8.879], [6.479, 6.996, 10.875], [5.652, 0.36, 5.682], [0.051, 3.935, 6.403], [4.412, 4.565, 16.5], [9.838, 3.474, 7.798], [5.122, 3.058, 10.147], [8.956, 8.503, 7.817], [1.585, 0.076, 10.243], [4.184, 2.952, 11.462], [6.224, 2.284, 9.205], [4.578, 7.365, 8.197], [5.369, 8.294, 5.929], [9.338, 4.465, 5.45], [6.437, 6.429, 14.05], [8.583, 6.984, 5.538], [2.973, 9.179, 6.67], [0.275, 2.33, 10.364], [1.333, 9.26, 6.627], [5.412, 1.902, 7.844], [4.763, 1.656, 12.244], [9.041, 8.372, 6.195], [3.15, 10.062, 12.297], [1.845, 1.586, 6.526], [1.26, 7.222, 16.52], [5.596, 4.886, 7.57], [4.592, 0.091, 11.909], [6.112, 9.904, 9.558], [3.397, 1.702, 6.116], [0.297, 9.056, 15.056], [3.217, 5.222, 8.309], [0.969, 8.95, 8.184], [6.674, 5.241, 5.309], [6.606, 7.699, 21.958], [1.386, 9.242, 18.096], [10.562, 5.961, 22.332], [1.439, 2.332, 18.114], [8.183, 9.746, 17.085], [9.631, 4.388, 16.632], [2.504, 9.457, 22.379], [5.309, 9.448, 22.328], [2.823, 4.202, 20.555], [0.103, 4.212, 20.368], [1.764, 4.228, 16.726], [7.21, 1.099, 17.424], [2.505, 5.951, 22.373], [8.078, 0.702, 20.567], [6.604, 0.7, 21.955], [7.75, 9.453, 22.385], [0.36, 4.164, 18.284], [0.109, 0.704, 20.372], [7.805, 6.409, 14.96], [10.554, 2.464, 22.322], [2.828, 0.702, 20.564], [10.212, 6.245, 14.497], [5.359, 7.694, 20.37], [8.081, 7.707, 20.574], [2.796, 5.956, 16.957], [3.739, 7.805, 16.865], [6.585, 9.19, 18.135], [5.352, 4.198, 20.362], [2.498, 2.456, 22.374], [1.938, 0.525, 16.483], [5.384, 0.57, 18.142], [9.44, 9.456, 18.746], [2.088, 9.026, 16.053], [0.111, 7.718, 20.379], [2.969, 5.776, 14.761], [8.075, 4.208, 20.562], [3.943, 5.951, 20.845], [7.746, 2.453, 22.373], [9.193, 5.957, 20.858], [1.355, 4.205, 21.952], [9.799, 4.228, 14.098], [5.358, 0.695, 20.367], [4.153, 9.564, 18.789], [5.308, 5.944, 22.324], [5.137, 7.796, 18.289], [9.469, 2.564, 18.683], [0.203, 7.576, 18.247], [8.151, 5.793, 16.99], [5.304, 2.452, 22.321], [9.017, 8.28, 12.864], [5.907, 4.944, 14.324], [1.361, 7.707, 21.962], [1.355, 0.706, 21.956], [4.095, 5.914, 18.715], [3.944, 9.452, 20.85], [7.75, 5.95, 22.383], [9.188, 2.457, 20.848], [6.475, 6.284, 17.905], [10.56, 9.465, 22.343], [3.939, 2.452, 20.844], [3.367, 2.691, 14.876], [5.548, 7.501, 14.897], [1.421, 5.922, 18.599], [8.542, 2.497, 16.676], [3.483, 9.22, 14.629], [6.601, 4.201, 21.95], [0.458, 0.545, 18.256], [9.197, 9.457, 20.862], [2.829, 7.704, 20.567], [5.411, 4.308, 18.166], [4.608, 2.43, 18.538], [9.322, 5.908, 18.708], [0.421, 2.589, 15.141], [9.382, 7.905, 14.687], [2.631, 2.744, 11.111], [7.182, 3.92, 17.364], [1.929, 2.395, 16.067], [8.357, 3.029, 14.82], [8.668, 4.777, 12.546], [4.169, 4.186, 12.514], [5.146, 0.056, 16.188], [4.095, 4.418, 14.41], [9.642, 0.681, 16.76], [9.109, 7.703, 16.84], [5.301, 9.359, 14.743], [0.932, 8.904, 12.205]]}, "run_times": ["melt and quench of 2 cells with the learned potential PET-MAD, 64 runs (158 atoms): 1,997 to 5,531 s each on 4 vCPUs (AMD EPYC, Intel Xeon).", "r²SCAN relaxation, 128 runs (158 atoms): 118 to 1,079 s each on 16 vCPUs (AMD EPYC, Intel Xeon).", "HSE06 single point, 4 runs (158 atoms): 459 to 984 s each on 16 vCPUs (AMD EPYC, Intel Xeon)."]}